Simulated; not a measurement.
{"formula": "K3ScNp2Te6", "space_group": "C2/m", "property": "refractive index and optical absorption", "method": {"name": "r²SCAN+rVV10 by independent particles, moved to HSE06's gap, without excitons, local fields, phonons or spin–orbit coupling", "program": "dft", "known_error": "We have no test on magnets, and in our tests on 54 other crystals with direct gaps over 1.2 eV, it missed the refractive index measured below the gap by 3% on average."}, "notes": ["In a magnet one shift for all transitions is crude, and those within an ion's own shell, which colour many such crystals, are missing. Its magnetic order, with its orbitals, has less symmetry than the given structure, and so adds to any difference between polarisations. Domains, or warmth, would average that part out. With Np, spin–orbit coupling could lower the edge by anything from almost nothing to about 1.2 eV, and no value from this spectrum is corrected for that. If p, d or f levels of Np and Te form a band edge, spin–orbit coupling mixes them, which can brighten a weak or forbidden transition, though not one that parity forbids, and can shrink the spread between polarisations. r²SCAN+rVV10 misplaces the f levels of Np, so the transitions from or to them are unreliable.", "Spin–orbit coupling, which is left out, splits a partly filled f shell, and may change the gap and this spectrum markedly.", "The onsets share the error of HSE06's gap. We have no test on such magnets, and in our tests on four magnetic dioxides of actinides HSE06 missed the measured gap by 0.3 eV on average.", "The remaining notes are on the crystal's structure and ground state.", "A partly filled 5f shell has several states in r²SCAN, and a calculation can end in one that is up to 0.1 eV per atom above the lowest, with another gap and another ranking of the magnetic orders.", "The ground state's moments on neptunium are the spins alone, without the orbital moments that spin–orbit coupling brings. The real moments on neptunium, and their order, may be quite different, or they may vanish.", "With moments on an open 5f shell, the gap in r²SCAN+rVV10 was typically one to two thirds of HSE06's in our tests, both without spin–orbit coupling, which may narrow them.", "With spin–orbit coupling a gap in r²SCAN+rVV10 is usually too narrow, so it needn't be nearer the real one than the gap without.", "r²SCAN+rVV10 can choose the wrong magnetic order, or give one to a crystal that really has none."], "caution": "The crystal's structure or ground state is in some doubt; see the notes after the results.", "values": {"refractive_index_at_long_wavelengths": 2.58, "electronic_permittivity": 6.69, "refractive_index_at_589_nm": 3.23, "refractive_index_at_589_nm_by_polarisation": {"nearly perpendicular to the ab plane": 2.67, "at 27° from a": 3.28, "at 27° from b": 3.75}, "birefringence_at_long_wavelengths": 0.363, "birefringence_at_589_nm": 1.085, "abbe_number": null, "onset_of_direct_absorption_at_1_per_μm_eV": 1.84, "onset_above_band_gap_eV": 0.24, "onset_of_direct_absorption_at_10_per_μm_eV": 2.06, "direct_absorption_at_589_nm_per_μm": 13, "efficiency_of_an_ideal_solar_cell_0.5_μm_thick_by_direct_absorption_percent": 22.2}, "structure": {"cell": {"a": 7.764, "b": 13.479, "c": 8.494, "beta": 107.91}, "sites": [["K", "2a", 0, 0, 0], ["K", "4g", 0, 0.3278, 0], ["Sc", "2d", 0, 0.5, 0.5], ["Np", "4h", 0, 0.1655, 0.5], ["Te", "4i", 0.2548, 0, 0.7126], ["Te", "8j", 0.2279, 0.3418, 0.7102]], "relaxed_in": "r²SCAN+rVV10", "starting_structure": "a calculated one from the Alexandria database"}, "ground_state": {"method": "r²SCAN+rVV10", "program": "dft", "energy_above_hull_meV_per_atom": null, "magnetic_order": "antiferromagnetic", "kind_of_order_is_decided_in_this_method": false}, "notes_on_the_results": {"notes": ["Every transition is moved up by 0.63 eV, which makes the least direct gap 1.75 eV, as in HSE06. The band gap in HSE06 is 1.60 eV, and without phonons nothing is absorbed between the two.", "The transition across r²SCAN+rVV10's least direct gap is forbidden or nearly so: its Kane energy 2|p|²/m is under 0.01 eV. The first transition at that point whose mean Kane energy is 1 eV or more lies 1.27 eV higher.", "Some polarisation reaches 1 per μm at 1.82 eV, and at 1.99 eV all of them do, a spread of 0.17 eV. The first polarisation lies at 29° from b and the last perpendicular to the ab plane, 87° apart.", "Up to 9 eV, the mean ε₂, smoothed by 0.1 eV, has 5 peaks, of which the lowest in energy and the most prominent are 4.7 at 2.2 eV, 8.4 at 3.3 eV, 6.4 at 4.4 eV and 7.4 at 6.2 eV.", "Light of 589 nm lies above the direct gap, so the index there is the real part of a complex one, which we haven't tested and which can change fast with the wavelength. The mean index doesn't rise from 656 nm to 486, where it is 3.18 and 2.49, so it has no Abbe number.", "The mean indices, the absorption, its onsets and the efficiency are from n and k averaged over the three principal polarisations, whose permittivities are the eigenvalues of the complex tensor. The electronic permittivity is the mean of those eigenvalues in the static limit, and so needn't be the mean index squared. At 589 nm the three polarisations have indices of 2.67, 3.28 and 3.75, and coefficients 4πk/λ of 2.3, 6.0 and 30 per μm. The onsets that are given for single polarisations are for linear ones, which needn't be these. Where the polarisations differ much, a real film or powder can be far from their mean, depending on its grains' size and orientation.", "Sunlight (AM1.5G) offers 25.3 mA/cm² above the band gap of 1.60 eV, of which a film 500 nm thick on a mirror, with no reflection at its front, absorbs 18.6 by direct transitions. With only the radiative loss of a perfect absorber with that gap, a film's efficiency would be 22.2%.", "The remaining notes are on the crystal's structure and ground state.", "In its magnetic order, a distortion strains the crystal by up to 0.3%, which is averaged out in the structure that is given.", "The ground state's band edges weren't searched for again with spin–orbit coupling, so its gap with that may be too wide."]}, "run_times": {"this_property": ["HSE06 single point with band energies, 2 runs (24 atoms, 8 k-points, bands at 5 k-points, spin-polarised): 93 to 94 min each on 32 vCPUs (Intel Xeon).", "PBEsol+U single point, with its SCF unconverged (24 atoms, 4 k-points, spin-polarised): 3.5 min on 4 vCPUs (Intel Xeon).", "PBEsol+U single point, 2 runs (24 atoms, 4 k-points, spin-polarised): 45 s to 21 min each on 4 vCPUs (Intel Xeon).", "PBEsol+U search for the lowest filling of the orbitals (24 atoms, 4 k-points, spin-polarised, light settings): 3.1 min on 16 vCPUs (Intel Xeon).", "r²SCAN+rVV10 single point with independent-particle optics, 2 runs (24 atoms, 72 k-points, spin-polarised): 7.8 min (1 k-point for the optics, 98 empty bands) and 1.8 h (202 empty bands, k·p interpolation between the k-points) on 16 vCPUs (Intel Xeon).", "Together these used 134 vCPU-hours."]}}